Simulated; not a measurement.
{"material": "amorphous SiO₂/largely crystalline HfO₂ with an oxide layer of 50% Sr and 50% Y", "family": "dipole layers between amorphous silica and largely crystalline hafnia", "design": {"dopant": "Sr", "codopant": "Y", "share": 50}, "added_cations_1e14_per_cm2": {"Sr": 3.63, "Y": 3.63}, "method": "Learned potentials made this structure. NEP89 quenched the two films, and PET-MAD relaxed them, and then, with every mass set to 25 u, melted the middle of the stack at 5000 K, held it at 3200 K for 4.5 ps, cooled it to 1400 K in 9 ps and then to 100 K, and relaxed it. r²SCAN at 500 eV (PAW, Γ point, dipole correction) then relaxed it for up to 12 steps, towards 0.12 eV/Å. Atoms tagged 0 stayed where the potentials put them, and those tagged 2 moved as one body. The undoped stacks' and crystalline oxides' values were calculated beforehand in the DFT code, with the same PAW files. A threshold shift is the vacuum step of a blank, which is the same stack with a layer of HfO₂, less this stack's.", "check_against_measurements": "This method missed its check: for six elements, differences between mean shifts were 0.32 V off, where 0.25 was allowed and predicting no change gives 0.44. That supports a large change's direction, and not its size. The other quantities are unchecked. Measured with Sr alone, in other stacks: the most negative of five caps of unknown dose (Kirsch et al., Applied Physics Letters, 2008), whose shifts were 0.25 to 0.6 V in size (Sivasubramani et al., VLSI Symposium 2007). Measured with Y alone, in other stacks: −0.14 V for 0.1 nm of its oxide, and −0.22 V for 0.7 nm (Zheng et al., IEEE Transactions on Electron Devices, 2022).", "limits": "There is no silicon channel, gate metal or fixed charge, and the layer was put at the interface by hand. The potentials have no explicit long-range electrostatics. PET-MAD's energies favour large dipoles more than r²SCAN's do, so it probably exaggerates differences between layers. The slab's free faces can set its gap. The melt's height is fixed by an assumed volume for each oxide, which the added thickness mostly repeats.", "note": "This is one small glass. Its step scatters from glass to glass by 0.6 to 1.2 V, depending on the layer, so only the mean of many is a prediction. A state's shares are as the DFT code divides it among the atoms, and another division would give other shares.", "zero_of_the_shifts": "The blank only adds HfO₂ to HfO₂, which should shift nothing, yet its vacuum step lies 0.26 ± 0.05 V from that of the stack with no layer, for an unknown cause. So the zero of these shifts is unsure by about that much, and those from the blank were mostly more negative than the measured ones.", "threshold_shift_of_all_cells_V": {"mean": -0.611, "standard_error": 0.078, "cells": 128, "mean_from_the_stack_with_no_layer": -0.346}, "r2SCAN": {"vacuum_step_hafnia_less_silica_eV": -0.456, "slab_gap_eV": 3.921, "highest_filled_state_shares": {"O": 0.93, "Si": 0.0, "Hf": 0.01, "Y": 0.01, "Sr": 0.05}, "lowest_empty_state_shares": {"O": 0.42, "Si": 0.01, "Hf": 0.54, "Y": 0.0, "Sr": 0.02}, "threshold_shift_V": -1.405, "largest_force_left_eV_per_angstrom": 0.077, "dopants": {"Sr": {"effective_coordination_number": 5.51, "oxygen_bond_angstrom": 2.56, "share_of_its_oxygens_on_Si": 0.26, "share_of_its_oxygens_on_Hf": 0.68}, "Y": {"effective_coordination_number": 6.09, "oxygen_bond_angstrom": 2.295, "share_of_its_oxygens_on_Si": 0.32, "share_of_its_oxygens_on_Hf": 0.64}}, "Si_O_Si_bridges": 45, "oxygens_on_one_Si": 6, "O_O_bonds": 0}, "structure_from_the_learned_potentials": {"cell_angstrom": [10.5, 10.5, 29.0], "elements": "O O O O Si O Si O O O O O Si O O Si Si Si O Si Si O O O Si O Si O O Si O O O Si O O O O O Si Si O O Si O O O O O Si Si O O O O O O Si Si O Si O O O Si Si O O Si O O Si O Hf Hf O O O O O O O O O O O O Hf O O Hf Hf O O O Hf Hf O O Hf O Hf Hf O Hf Hf Hf Hf O O Hf O Hf O O O O O O O O O O Hf O O O O Hf Hf Hf Hf O O O O Hf O Hf O O Hf O O O Y Sr O Sr O Y O O O Sr O Sr Y O O Y O", "tags": "010011110010000101000110111100010010000011101100100010111111000110101101212112222211122112221222111211121121112222121111211121222112122222212111111111111111111111", "positions_angstrom": [[7.958, 3.794, 7.634], [6.297, 8.804, 10.043], [5.118, 6.359, 5.334], [9.864, 5.05, 6.084], [2.961, 9.515, 9.624], [0.9, 2.735, 9.773], [3.512, 4.261, 10.998], [8.851, 1.354, 13.383], [9.252, 0.925, 7.786], [0.346, 1.408, 5.653], [4.902, 3.69, 11.627], [6.62, 9.999, 7.648], [1.799, 3.466, 8.597], [5.679, 4.941, 7.423], [5.818, 0.955, 5.475], [0.122, 7.518, 12.06], [1.825, 1.175, 6.33], [6.288, 8.994, 11.683], [1.164, 7.209, 6.541], [4.845, 2.131, 6.026], [5.746, 4.946, 5.791], [6.53, 3.604, 9.681], [7.478, 9.969, 12.249], [1.703, 10.051, 6.336], [1.901, 2.458, 12.958], [2.924, 8.416, 10.866], [7.824, 6.436, 11.712], [7.291, 4.892, 11.901], [5.318, 7.782, 7.664], [0.31, 5.913, 7.115], [3.46, 8.271, 5.989], [2.408, 3.702, 12.033], [8.858, 8.914, 8.815], [5.643, 9.071, 8.597], [2.533, 0.429, 10.344], [2.117, 8.838, 8.415], [7.311, 4.863, 5.326], [4.976, 3.59, 5.274], [1.847, 2.175, 7.618], [2.095, 8.552, 6.816], [9.31, 7.472, 9.382], [0.596, 8.793, 12.914], [8.45, 0.825, 10.387], [9.296, 1.217, 6.156], [9.224, 6.751, 12.506], [3.164, 3.851, 9.442], [4.357, 10.012, 8.915], [9.771, 6.56, 8.141], [8.127, 6.644, 10.123], [6.4, 3.652, 8.107], [5.002, 7.804, 6.064], [8.697, 2.614, 5.58], [10.446, 7.815, 10.465], [8.28, 0.032, 5.607], [0.21, 0.103, 9.735], [6.958, 2.237, 11.956], [3.661, 5.872, 11.057], [9.202, 0.022, 9.149], [8.07, 0.972, 12.011], [1.357, 6.441, 12.053], [6.719, 10.214, 6.011], [3.318, 1.574, 5.752], [5.481, 2.404, 7.536], [0.926, 1.51, 12.022], [1.097, 1.248, 10.428], [8.514, 4.124, 6.138], [3.069, 1.488, 13.51], [6.064, 8.851, 5.386], [6.476, 3.631, 11.266], [6.678, 7.478, 12.197], [1.253, 4.799, 7.848], [2.872, 7.038, 11.851], [6.124, 2.374, 21.902], [8.611, 9.342, 19.547], [7.589, 2.371, 23.295], [2.092, 4.074, 19.939], [0.071, 4.366, 16.304], [0.871, 5.874, 21.905], [0.871, 9.378, 21.902], [0.874, 2.377, 21.912], [8.847, 9.387, 21.704], [3.635, 7.628, 23.661], [9.91, 9.472, 17.976], [9.959, 4.106, 20.088], [7.928, 3.943, 15.444], [6.441, 4.119, 23.724], [3.598, 9.388, 21.706], [3.33, 8.598, 16.492], [2.047, 5.628, 17.959], [3.633, 4.126, 23.672], [5.011, 7.622, 22.195], [7.594, 5.871, 23.294], [4.351, 1.873, 17.89], [1.196, 7.627, 23.714], [8.849, 2.375, 21.713], [5.005, 0.624, 22.194], [8.791, 5.513, 16.37], [7.144, 9.281, 17.991], [4.548, 7.006, 16.985], [10.255, 0.627, 22.197], [4.719, 0.61, 20.082], [3.273, 9.502, 19.638], [0.621, 0.662, 18.217], [6.446, 7.622, 23.72], [3.234, 5.795, 19.643], [5.966, 0.543, 18.173], [7.594, 9.376, 23.291], [3.322, 2.384, 19.554], [9.953, 0.608, 20.028], [2.119, 0.68, 19.764], [2.343, 5.874, 23.291], [6.121, 9.373, 21.906], [2.342, 2.375, 23.299], [8.881, 4.126, 23.668], [1.875, 2.469, 17.911], [1.189, 0.624, 23.723], [2.091, 9.565, 17.859], [3.361, 7.511, 13.294], [2.29, 7.677, 19.719], [7.229, 6.077, 17.717], [8.88, 0.623, 23.669], [9.933, 7.706, 20.06], [4.604, 4.21, 19.759], [5.997, 7.657, 18.313], [6.438, 0.624, 23.72], [9.779, 2.375, 18.026], [3.631, 0.627, 23.668], [1.193, 4.128, 23.726], [10.258, 7.627, 22.192], [8.415, 5.821, 19.646], [8.608, 2.414, 19.659], [10.257, 4.124, 22.2], [9.804, 5.813, 18.198], [8.848, 5.877, 21.708], [8.885, 7.628, 23.661], [3.601, 5.872, 21.708], [2.342, 9.379, 23.289], [3.598, 2.379, 21.714], [5.006, 4.12, 22.199], [9.183, 7.113, 15.516], [6.122, 5.87, 21.909], [0.685, 4.11, 18.372], [4.792, 7.42, 19.951], [7.432, 7.579, 19.858], [4.616, 9.392, 18.052], [0.722, 7.606, 18.184], [2.272, 5.37, 15.229], [0.576, 0.864, 16.13], [10.126, 9.179, 15.1], [4.96, 9.663, 12.222], [3.041, 9.756, 13.05], [1.165, 3.05, 14.263], [3.575, 10.069, 15.234], [6.678, 1.576, 16.691], [6.141, 2.465, 14.469], [1.653, 7.697, 16.041], [5.742, 3.973, 17.416], [2.902, 1.786, 15.887], [7.466, 4.015, 19.395], [7.429, 0.782, 19.551], [9.766, 2.506, 15.315], [4.088, 3.515, 15.53]]}, "structure_after_r2SCAN": {"cell_angstrom": [10.5, 10.5, 29.0], "elements": "O O O O Si O Si O O O O O Si O O Si Si Si O Si Si O O O Si O Si O O Si O O O Si O O O O O Si Si O O Si O O O O O Si Si O O O O O O Si Si O Si O O O Si Si O O Si O O Si O Hf Hf O O O O O O O O O O O O Hf O O Hf Hf O O O Hf Hf O O Hf O Hf Hf O Hf Hf Hf Hf O O Hf O Hf O O O O O O O O O O Hf O O O O Hf Hf Hf Hf O O O O Hf O Hf O O Hf O O O Y Sr O Sr O Y O O O Sr O Sr Y O O Y O", "tags": "010011110010000101000110111100010010000011101100100010111111000110101101212112222211122112221222111211121121112222121111211121222112122222212111111111111111111111", "positions_angstrom": [[7.958, 3.794, 7.634], [6.253, 8.764, 10.038], [5.118, 6.359, 5.334], [9.864, 5.05, 6.084], [2.967, 9.492, 9.615], [0.868, 2.724, 9.733], [3.451, 4.29, 11.031], [8.854, 1.242, 13.125], [9.252, 0.925, 7.786], [0.346, 1.408, 5.653], [4.837, 3.686, 11.65], [6.62, 9.999, 7.648], [1.799, 3.466, 8.597], [5.679, 4.941, 7.423], [5.818, 0.955, 5.475], [0.084, 7.512, 11.978], [1.825, 1.175, 6.33], [6.15, 8.962, 11.674], [1.164, 7.209, 6.541], [4.845, 2.131, 6.026], [5.746, 4.946, 5.791], [6.466, 3.645, 9.68], [7.357, 9.933, 12.198], [1.703, 10.051, 6.336], [1.769, 2.464, 12.858], [2.865, 8.379, 10.835], [7.748, 6.45, 11.684], [7.257, 4.894, 11.87], [5.318, 7.782, 7.664], [0.31, 5.913, 7.115], [3.46, 8.271, 5.989], [2.279, 3.759, 12.005], [8.858, 8.914, 8.815], [5.643, 9.071, 8.597], [2.496, 0.411, 10.292], [2.117, 8.838, 8.415], [7.311, 4.863, 5.326], [4.976, 3.59, 5.274], [1.847, 2.175, 7.618], [2.095, 8.552, 6.816], [9.272, 7.458, 9.361], [0.497, 8.854, 12.736], [8.303, 0.783, 10.267], [9.296, 1.217, 6.156], [9.164, 6.807, 12.435], [3.138, 3.88, 9.466], [4.357, 10.012, 8.915], [9.771, 6.56, 8.141], [8.066, 6.663, 10.095], [6.4, 3.652, 8.107], [5.002, 7.804, 6.064], [8.697, 2.614, 5.58], [10.472, 7.726, 10.377], [8.28, 0.032, 5.607], [0.151, 0.08, 9.716], [6.848, 2.195, 11.868], [3.641, 5.891, 11.16], [9.156, 0.004, 9.115], [7.936, 0.922, 11.871], [1.303, 6.426, 12.084], [6.719, 10.214, 6.011], [3.318, 1.574, 5.752], [5.481, 2.404, 7.536], [0.87, 1.452, 11.93], [1.057, 1.224, 10.353], [8.514, 4.124, 6.138], [3.017, 1.543, 13.301], [6.064, 8.851, 5.386], [6.42, 3.64, 11.265], [6.574, 7.452, 12.184], [1.253, 4.799, 7.848], [2.811, 7.06, 11.911], [5.286, 2.109, 21.45], [7.826, 9.085, 19.088], [6.751, 2.107, 22.843], [1.287, 3.868, 19.526], [-0.606, 4.264, 15.879], [0.033, 5.61, 21.453], [0.033, 9.114, 21.45], [0.036, 2.113, 21.46], [8.009, 9.123, 21.252], [2.797, 7.363, 23.209], [9.138, 9.242, 17.52], [9.158, 3.841, 19.645], [7.298, 3.698, 15.017], [5.603, 3.855, 23.272], [2.76, 9.124, 21.253], [2.587, 8.362, 15.988], [1.261, 5.408, 17.539], [2.795, 3.861, 23.22], [4.173, 7.358, 21.743], [6.756, 5.606, 22.842], [3.6, 1.659, 17.539], [0.358, 7.362, 23.262], [8.011, 2.11, 21.26], [4.167, 0.36, 21.742], [8.05, 5.326, 15.927], [6.369, 9.022, 17.545], [3.709, 6.734, 16.574], [9.417, 0.362, 21.745], [3.926, 0.315, 19.638], [2.496, 9.238, 19.18], [-0.126, 0.396, 17.787], [5.608, 7.357, 23.268], [2.451, 5.58, 19.202], [5.189, 0.272, 17.754], [6.756, 9.111, 22.839], [2.509, 2.167, 19.157], [9.154, 0.363, 19.574], [1.336, 0.424, 19.317], [1.505, 5.61, 22.839], [5.283, 9.109, 21.453], [1.504, 2.111, 22.847], [8.043, 3.861, 23.216], [1.112, 2.273, 17.524], [0.351, 0.36, 23.271], [1.336, 9.289, 17.415], [3.192, 7.632, 13.349], [1.474, 7.428, 19.291], [6.448, 5.828, 17.276], [8.042, 0.359, 23.217], [9.111, 7.452, 19.591], [3.806, 3.951, 19.372], [5.209, 7.406, 17.865], [5.6, 0.36, 23.268], [9.03, 2.152, 17.546], [2.793, 0.362, 23.216], [0.355, 3.864, 23.274], [9.42, 7.362, 21.74], [7.612, 5.582, 19.202], [7.842, 2.153, 19.199], [9.419, 3.859, 21.748], [9.015, 5.574, 17.774], [8.01, 5.612, 21.256], [8.047, 7.364, 23.209], [2.763, 5.607, 21.256], [1.504, 9.114, 22.837], [2.76, 2.114, 21.261], [4.168, 3.856, 21.747], [8.363, 6.98, 15.146], [5.284, 5.605, 21.457], [-0.1, 3.898, 17.969], [3.982, 7.173, 19.498], [6.609, 7.331, 19.412], [3.848, 9.122, 17.585], [-0.051, 7.37, 17.715], [1.732, 5.171, 15.039], [-0.05, 0.626, 15.751], [9.427, 9.046, 14.667], [4.818, 9.651, 12.17], [2.752, 9.854, 12.83], [0.891, 2.879, 14.129], [2.901, 10.023, 14.983], [5.883, 1.332, 16.297], [5.384, 2.298, 14.128], [0.89, 7.498, 15.579], [5.045, 3.727, 17.103], [2.313, 1.635, 15.681], [6.69, 3.752, 18.977], [6.645, 0.535, 19.11], [9.255, 2.364, 15.016], [3.481, 3.416, 15.299]]}, "run_times": ["melt and quench of 2 cells with the learned potential PET-MAD, 64 runs (162 atoms): 1,998 to 7,492 s each on 4 vCPUs (AMD EPYC, Intel Xeon).", "r²SCAN relaxation, 128 runs (162 atoms): 122 to 1,138 s each on 16 vCPUs (AMD EPYC, Intel Xeon).", "HSE06 single point, 4 runs (162 atoms): 464 to 1,174 s each on 16 vCPUs (AMD EPYC, Intel Xeon)."]}